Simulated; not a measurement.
{"formula": "Rb2Te", "space_group": "P6_3/mmc", "property": "band gap", "method": {"name": "HSE06, without phonons or spin–orbit coupling, but for the values that name the coupling", "program": "dft", "known_error": "In our tests on 150 semiconductors to which it gave 1 to 4 eV, HSE06 missed the measured gap by 0.3 eV on average, and was up to about 1 eV too narrow in ionic ones."}, "notes": ["The change that spin–orbit coupling makes to the gap is from HSE06 made self-consistent with it.", "In our tests on 16 gaps under 4 eV, HSE06 with the coupling was 0.2 eV narrower than measured on average, and it can be 1 eV narrower in an ionic crystal.", "The remaining notes are on the crystal's structure and ground state.", "A real form can lie above another if it is made at high pressure or temperature. DFT can also misrank two forms, as r²SCAN puts rutile above anatase, and hcp Co above bcc."], "caution": "The crystal's structure or ground state is in some doubt; see the notes after the results.", "values": {"band_gap_eV": 2.27, "gap_type": "direct", "valence_top_at": "Γ", "conduction_bottom_at": "Γ", "least_direct_gap_eV": 2.27, "band_gap_with_spin_orbit_eV": 2.15, "least_direct_gap_with_spin_orbit_eV": 2.15}, "measured": ["Measured on Rb2Te (phase not stated): band gap 3.3 eV."], "structure": {"cell": {"a": 6.056, "c": 7.795}, "sites": [["Rb", "2a", 0, 0, 0], ["Rb", "2c", "1/3", "2/3", 0.25], ["Te", "2d", "1/3", "2/3", 0.75]], "relaxed_in": "r²SCAN+rVV10", "starting_structure": "a calculated one from the Materials Project"}, "ground_state": {"method": "r²SCAN+rVV10", "program": "dft", "energy_above_hull_meV_per_atom": 10, "band_gap_eV": 2.03, "band_gap_with_spin_orbit_eV": 1.93, "magnetic_order": "none"}, "notes_on_the_results": {"notes": ["The remaining notes are on the crystal's structure and ground state.", "The crystal lies 10 meV per atom above another structure of this formula, one from the Materials Project in space group Pnma."]}, "run_times": {"this_property": ["HSE06 single point with band energies (6 atoms, 48 k-points, bands at 2 k-points): 14 s on 16 vCPUs (AMD EPYC).", "HSE06 single point (6 atoms, 3×3×3 k-mesh): 7 s on 16 vCPUs (AMD EPYC).", "HSE06+SOC single point (6 atoms, 3×3×3 k-mesh): 28 s on 16 vCPUs (AMD EPYC).", "Together these used 13 vCPU-minutes."]}}